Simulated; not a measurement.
{"formula": "CsNiP", "space_group": "P-1", "property": "band gap", "method": {"name": "HSE06, without phonons or spin–orbit coupling", "program": "dft", "known_error": "In our tests HSE06 closed several narrow gaps, of up to 0.3 eV, and an optical one of 0.75 eV. A zero can also be false where the real crystal has a lower symmetry."}, "notes": ["The remaining notes are on the crystal's structure and ground state.", "The crystal's structure is within 0.1 Å of space group C2/m."], "caution": "The crystal's structure or ground state is in some doubt; see the notes after the results.", "values": {"band_gap_eV": 0.0}, "structure": {"cell": {"a": 4.023, "b": 4.022, "c": 11.439, "alpha": 83.08, "beta": 96.64, "gamma": 81.02}, "sites": [["Cs", "2i", 0.1025, 0.401, 0.2249], ["Ni", "2i", 0.2066, 0.7068, 0.4999], ["P", "2i", 0.3344, 0.1647, 0.5763]], "relaxed_in": "r²SCAN+rVV10", "starting_structure": "a calculated one from the Alexandria database"}, "ground_state": {"method": "r²SCAN+rVV10", "program": "dft", "energy_above_hull_meV_per_atom": 0, "band_gap_eV": 0.0, "magnetic_order": "ferromagnetic"}, "notes_on_the_results": {"notes": ["Neither spin has a gap at the Fermi level in HSE06.", "The remaining notes are on the crystal's structure and ground state.", "The crystal's relaxation moved far from the starting structure.", "DFT often gives a metal weak moments that the real one lacks, so this one's may not be real."]}, "run_times": {"this_property": ["HSE06 single point with band energies (6 atoms, 96 k-points, bands at 11 k-points, spin-polarised): 1.8 min on 16 vCPUs (Intel Xeon)."]}}